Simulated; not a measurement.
{"formula": "Sr3N2", "space_group": "R-3", "property": "electric field gradients and quadrupole couplings", "method": {"name": "r²SCAN", "program": "dft", "known_error": "In our tests on 74 crystals, 83 quadrupole couplings of various elements lay typically 10% from the measured ones, and within 25% four times in five, though small ones can be far off."}, "notes": ["The gradients are for atoms at rest. Vzz is the tensor's principal value of largest size. A coupling is the size of eQVzz/h, for the isotope's tabulated quadrupole moment Q (Stone, IAEA, INDC(NDS)-0833, 2021). A site's number counts its element's sites in the structure's order."], "caution": "Some of these results are doubtful; see the notes after them.", "values": {"sites": {"Sr": {"Vzz_1e21_V_per_m2": -11.2, "asymmetry": 0.69, "isotope": "87Sr", "quadrupole_coupling_size_MHz": 82.7, "highest_NQR_line_MHz": 13.2}, "N1": {"Vzz_1e21_V_per_m2": -3.91, "asymmetry": 0.0, "Vzz_axis": "along c", "isotope": "14N", "quadrupole_coupling_size_MHz": 1.93, "highest_NQR_line_MHz": 1.45}, "N2": {"Vzz_1e21_V_per_m2": 3.21, "asymmetry": 0.0, "Vzz_axis": "along c", "isotope": "14N", "quadrupole_coupling_size_MHz": 1.59, "highest_NQR_line_MHz": 1.19}, "N3": {"Vzz_1e21_V_per_m2": 1.95, "asymmetry": 0.0, "Vzz_axis": "along c", "isotope": "14N", "quadrupole_coupling_size_MHz": 0.965, "highest_NQR_line_MHz": 0.724}}}, "structure": {"cell": {"a": 6.622, "c": 18.857}, "sites": [["Sr", "18f", 0.0124, 0.3084, 0.0954], ["N", "3a", 0, 0, 0], ["N", "3b", 0, 0, 0.5], ["N", "6c", 0, 0, 0.1885]], "relaxed_in": "r²SCAN", "starting_structure": "a calculated one from the Alexandria database"}, "ground_state": {"method": "r²SCAN", "program": "dft", "energy_above_hull_meV_per_atom": 49, "magnetic_order": "none"}, "notes_on_the_results": {"notes": ["By Löwdin's projections, N1's p orbital along the axis of Vzz holds 1.48 electrons, and the two across it 1.35 each on average; N2's p orbital along the axis of Vzz holds 1.33 electrons, and the two across it 1.44 each on average; N3's p orbital along the axis of Vzz holds 1.35 electrons, and the two across it 1.41 each on average. These counts move charge from anions to cations, so they compare only between sites with like neighbours, and to about 0.03 electron. In our tests an imbalance of under 0.2 electron followed the gradient poorly.", "At Sr, a coarser mesh of k-points may change the gradient by up to a quarter, or by 0.04 × 10²¹ V/m² where it is small.", "The remaining notes are on the crystal's structure and ground state.", "Another structure of this formula, one from the Materials Project in space group Ia-3, lies 29 meV per atom below the crystal.", "The ground state's bands, in r²SCAN, touch or overlap only slightly, and that functional can close a real gap."]}, "run_times": {"this_property": ["r²SCAN single point with electric field gradients, 2 runs (10 atoms): 9 s (800 k-points) and 22 s (2,000 k-points) on 16 vCPUs (AMD EPYC).", "r²SCAN single point (10 atoms, 432 k-points): 7 s on 16 vCPUs (AMD EPYC).", "Together these used 10 vCPU-minutes."]}}